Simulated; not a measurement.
{"formula": "BiRhF6", "space_group": "R-3", "property": "phonon spectrum", "method": {"name": "harmonic phonons by finite displacements in r²SCAN", "program": "Our DFT code for the forces and phonopy 4.13 for the interpolation, with our own scripts for the force constants and sums", "known_error": "In our tests of r²SCAN, 11 of 136 crystals with a measured structure had an imaginary mode, and in 7 crystals whose lowest mode was at 20i to 73i cm⁻¹, VASP's lay within 9 cm⁻¹ of it."}, "notes": ["The force constants are from frozen waves at 4 distinct wavevectors, on a superlattice that is at least 10 Å across.", "The LO–TO splitting is from Born charges and ε∞ found by perturbation theory in our DFT code with r²SCAN.", "The optical frequencies at Γ are without the shift of the longitudinal modes.", "The zone's boundary is listed only where a wave doubles the cell.", "The dispersion's lines are in the reciprocal axes of the conventional cell, and run from Γ up to the wave that doubles the primitive cell. A point with * is interpolated, which is least sure for the lowest branches, and can make a real mode imaginary. At ζ = 0 the longitudinal modes have their shift for that direction.", "A negative frequency is an imaginary one.", "Wavevectors q are in the reciprocal axes of the conventional cell.", "The vibrations are calculated without spin–orbit coupling, which can shift them with such heavy atoms.", "The remaining notes are on the crystal's structure and ground state.", "Without spin–orbit coupling, the gap in r²SCAN of a compound of Pb, Bi or Po can be far wider than the real one, as it is in PbTe and Bi₂Te₃.", "With spin–orbit coupling a gap in r²SCAN is usually too narrow, so it needn't be nearer the real one than the gap without."], "caution": "Some of these results are doubtful; see the notes after them.", "structure": {"cell": {"a": 5.232, "c": 14.912}, "sites": [["Bi", "3a", 0, 0, 0], ["Rh", "3b", 0, 0, 0.5], ["F", "18f", -0.0088, 0.3009, 0.5784]], "relaxed_in": "r²SCAN", "starting_structure": "a calculated one from the Alexandria database"}, "values": {"has_imaginary_modes": true, "most_imaginary_frequency_cm-1": -24, "most_imaginary_at": "q = (0, 1/2, 1)", "highest_frequency_cm-1": 592, "optical_frequencies_at_gamma_cm-1": [120, 120, 122, 123, 123, 189, 189, 199, 232, 248, 259, 259, 261, 270, 270, 457, 457, 462, 514, 514, 561], "highest_longitudinal_frequency_at_gamma_cm-1": 581, "frequencies_at_zone_boundary_cm-1": {"q = (0, 1/2, 1)": [-24, 26, 37, 89, 104, 110, 119, 125, 157, 202, 212, 224, 242, 261, 261, 274, 280, 295, 458, 463, 471, 515, 549, 556], "q = (1/2, 0, 1/2)": [-20, 24, 57, 96, 102, 109, 119, 125, 177, 197, 215, 220, 232, 252, 261, 291, 316, 338, 473, 476, 501, 506, 538, 576], "q = (0, 0, 3/2)": [36, 36, 39, 101, 101, 110, 110, 130, 145, 212, 212, 232, 232, 240, 270, 316, 316, 319, 473, 473, 502, 502, 545, 592]}, "dispersion_cm-1": {"(ζ, 0, 0)": {"ζ = 0": [0, 0, 0, 120, 122, 123, 123, 141, 189, 193, 199, 232, 248, 259, 259, 261, 270, 305, 457, 462, 514, 514, 561, 562], "ζ = 3/8*": [25, 35, 51, 77, 103, 118, 125, 126, 175, 196, 218, 221, 236, 244, 265, 284, 300, 330, 464, 472, 489, 516, 549, 574], "ζ = 3/4*": [12, 40, 52, 93, 106, 109, 116, 127, 161, 203, 210, 235, 242, 246, 258, 280, 317, 322, 463, 472, 494, 503, 551, 578], "ζ = 9/8*": [33, 41, 51, 91, 105, 111, 119, 120, 164, 206, 208, 235, 240, 242, 259, 300, 305, 318, 462, 467, 494, 512, 552, 586], "ζ = 3/2": [-24, 26, 37, 89, 104, 110, 119, 125, 157, 202, 212, 224, 242, 261, 261, 274, 280, 295, 458, 463, 471, 515, 549, 556]}, "(ζ, ζ, 0)": {"ζ = 0": [0, 0, 0, 120, 122, 123, 123, 141, 189, 193, 199, 232, 248, 259, 259, 261, 270, 305, 457, 462, 514, 514, 561, 562], "ζ = 1/6*": [17, 31, 47, 85, 99, 124, 125, 133, 176, 197, 217, 225, 241, 245, 265, 269, 296, 325, 460, 469, 503, 510, 552, 574], "ζ = 1/4*": [6, 41, 50, 83, 99, 118, 121, 124, 170, 203, 216, 219, 238, 248, 263, 276, 306, 332, 463, 471, 497, 500, 553, 569], "ζ = 1/3*": [23, 36, 46, 89, 108, 108, 116, 120, 164, 208, 212, 220, 237, 250, 262, 279, 304, 324, 465, 465, 483, 506, 555, 559], "ζ = 1/2": [-24, 26, 37, 89, 104, 110, 119, 125, 157, 202, 212, 224, 242, 261, 261, 274, 280, 295, 458, 463, 471, 515, 549, 556]}, "(0, 0, ζ)": {"ζ = 0": [0, 0, 0, 120, 120, 123, 123, 139, 189, 189, 199, 238, 248, 259, 259, 270, 270, 304, 457, 457, 514, 514, 561, 581], "ζ = 3/8*": [22, 22, 27, 112, 112, 124, 124, 131, 193, 193, 193, 238, 249, 249, 253, 282, 282, 306, 458, 458, 514, 514, 558, 584], "ζ = 3/4*": [37, 37, 47, 100, 100, 118, 121, 121, 178, 202, 202, 239, 240, 240, 262, 299, 299, 311, 461, 461, 511, 511, 552, 588], "ζ = 9/8*": [39, 39, 47, 98, 98, 115, 115, 119, 160, 209, 209, 234, 234, 240, 268, 312, 312, 317, 468, 468, 506, 506, 547, 591], "ζ = 3/2": [36, 36, 39, 101, 101, 110, 110, 130, 145, 212, 212, 232, 232, 240, 270, 316, 316, 319, 473, 473, 502, 502, 545, 592]}}, "density_of_states": {"bin_width_cm-1": 40, "percent_of_modes": [8, 5, 15, 7, 4, 13, 13, 9, 2, 0, 0, 10, 7, 5, 4], "percent_imaginary": 0.3}, "mean_frequency_cm-1": null, "zero_point_energy_meV_per_atom": null, "vibrational_entropy_J_per_K_mol_atoms": null, "isochoric_heat_capacity_J_per_K_mol_atoms": null}, "ground_state": {"method": "r²SCAN", "program": "our DFT code", "energy_above_hull_meV_per_atom": 53, "magnetic_order": "none"}, "notes_on_the_results": {"notes": ["There are imaginary modes at 2 of the 4 wavevectors that were calculated. The lowest calculated mode is 24i cm⁻¹ at q = (0, 1/2, 1). It has 35% of its kinetic energy on F, 33% on Rh and 31% on Bi, and moves the atoms mostly perpendicular to c. So the crystal would probably distort at 0 K, unless zero-point motion prevents it. Heat can make such a structure stable, which harmonic phonons can't show.", "The sums over the modes don't count as values, since they need every mode to be real. With every imaginary mode, which is 0.3% of all, taken as a real one of the same size, the sums over the zone give a mean frequency of 257 cm⁻¹, a zero-point energy of 47.7 meV per atom, and at 298 K an entropy of 29.0 and a heat capacity of 21.3 J/(K·mol of atoms). The lowest gap in the spectrum runs from 57 to 75 cm⁻¹."]}, "run_times": {"this_property": ["Our DFT code, r²SCAN single point, 11 runs (8 atoms, 6×6×6 k-mesh): 7 to 21 s each on 4 vCPUs (AMD EPYC), summing to 3.0 min.", "Our DFT code, r²SCAN single point, 32 runs (16 atoms, 108 k-points): 9 to 13 s each on 16 vCPUs (AMD EPYC), summing to 5.8 min.", "Our DFT code, r²SCAN DFPT permittivity and Born charges with their ground state (8 atoms, 5×5×5 k-mesh, further k-points of its own for the field's response): 10 s on 16 vCPUs (AMD EPYC).", "phonopy, phonon spectrum and thermal properties from given force constants (8 atoms): 3 s on 4 vCPUs (AMD EPYC).", "phonopy, phonon density of states from given force constants (8 atoms): 2 s on 4 vCPUs (AMD EPYC).", "phonopy, phonon dispersion from given force constants (8 atoms): 2 s on 4 vCPUs (AMD EPYC).", "Together these used 1.8 vCPU-hours."]}}